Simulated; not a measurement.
{"formula": "Pd5Pt2Au2", "space_group": "P-1", "property": "plasma frequency and Fermi velocity", "method": {"name": "r²SCAN", "program": "The DFT code and BoltzTraP2 26.3.1", "known_error": "In our tests on 28 metals, its plasma frequencies missed the measured ones by 13% in the median and were mostly too high, most of all in the magnets Fe and FeSn, at 1.7 and 2.6 times the measured."}, "notes": ["The sums over the Fermi surface are at 300 K, without spin–orbit coupling. The plasma frequency is Drude's, unscreened. All electrons are taken to have one mean free path λ, which isn't calculated. Correlations that make electrons heavier are left out.", "These are the figures of the magnetic order that is given, and can change much with that order."], "caution": "Some of these results are doubtful; see the notes after them.", "structure": {"cell": {"a": 4.838, "b": 4.86, "c": 6.276, "alpha": 75.07, "beta": 82.83, "gamma": 80.43}, "sites": [["Pd", "1a", 0, 0, 0], ["Pd", "2i", 0.1115, 0.5504, 0.7745], ["Pd", "2i", 0.2199, 0.1117, 0.5558], ["Pt", "2i", 0.33, 0.6661, 0.3404], ["Au", "2i", 0.443, 0.2228, 0.1133]], "relaxed_in": "r²SCAN", "starting_structure": "a calculated one from the Alexandria database"}, "values": {"plasma_frequency_eV": 4.62, "rms_fermi_velocity_1e5_m_per_s": 3.18, "resistivity_times_mean_free_path_1e-16_ohm_m2": 9.67, "lowest_plasma_frequency_eV": 4.11, "highest_plasma_frequency_eV": 5.02, "resistivity_times_mean_free_path_along_best_axis_1e-16_ohm_m2": 8.35, "resistivity_times_mean_free_path_along_worst_axis_1e-16_ohm_m2": 11.7, "spin_polarisation_of_current_percent": 28}, "ground_state": {"method": "r²SCAN", "program": "dft", "energy_above_hull_meV_per_atom": 51, "magnetic_order": "ferromagnetic", "kind_of_order_is_decided_in_this_method": false}, "notes_on_the_results": {"notes": ["The plasma frequency is 5.02 eV at 15° from [01−1], 4.69 at 12° from [1−1−1] and 4.11 at 21° from a, with a root mean square of 4.62.", "The resistivity times λ is 8.35 × 10⁻¹⁶ Ω m² at 15° from [1−11], 9.54 at 15° from [1−1−1] and 11.7 at 24° from [110], with a harmonic mean of 9.67.", "The mean plasma frequency is 3.69 eV for the majority spin and 2.78 eV for the minority spin, which add in squares. In these sums the two spins have 0.36 and 0.90 states per eV and atom, with root-mean-square velocities of 4.77 and 2.26 × 10⁵ m/s. With one relaxation time, the current's spin polarisation is 28%, in favour of the majority spin.", "A check of the slopes at some points suggests that the interpolation makes the plasma frequency about 3% too low.", "The remaining notes are on the crystal's structure and ground state.", "The magnetic order is undecided, since the lowest states are too close to rank with confidence. DFT often gives a metal weak moments that the real one lacks, so this one's may not be real.", "The moments vanish in a run with spin–orbit coupling, so the magnetic order that is given may exist only without it."]}, "run_times": {"this_property": ["r²SCAN single point with band energies, 55 runs (9 atoms, 640 k-points, spin-polarised): from 31 s (bands at 446 k-points) to 2.3 min (bands at 320 k-points) on 16 vCPUs, summing to 48 min.", "BoltzTraP2, band interpolation and Boltzmann transport, 3 runs (9 atoms): from 29 s (21 bands, 302 irreducible k-points) to 43 s (21 bands, 2,129 irreducible k-points) on 4 vCPUs (Intel Xeon), summing to 1.8 min.", "BoltzTraP2, band interpolation and Boltzmann transport, 2 runs (9 atoms): 1.9 min (21 bands, 6,050 irreducible k-points) and 9.0 min (22 bands, 12,922 irreducible k-points) on 32 vCPUs.", "Together these used 19 vCPU-hours."]}}